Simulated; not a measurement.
{"property": "core-level binding energies and their shifts (XPS)", "surface": "bare Si(100), with buckled dimers (p(2×2))", "species": "SiH3(NSi2H6) (trisilylamine), after a reaction on the surface. It is split into H8NSi3 (bonded to the surface's Si) and H (bonded to the surface's Si). Within the adsorbate 1 Si–H bond opened.", "structure_from": "r²SCAN+rVV10 in our DFT code relaxed it, after a search with a learned potential. That search was for the whole adsorbate and met this product on the way, so other products may lie lower, and the barrier to it wasn't calculated. In that functional it lies at -2.77 eV from the clean slab and the free adsorbate.", "series": ["Core levels of the products of the adsorption of the monoaminosilanes on bare Si(100), with buckled dimers (p(2×2)), changing the amino group", "Core levels of the products of the adsorption of SiH3(NSi2H6) on the bare (100) faces of group IV, changing the crystal", "Core levels of the products of the adsorption of SiH3(NSi2H6) on Si(100), changing how the surface is ended"], "slab": "The slab was cut from the bulk crystal, with 7 atomic layers and an H-capped back. The lowest 2 layers and their H are held. Here its cell has 59 Si, 25 H and N in all, on 1.18 nm², which makes 0.85 of the added species per nm². The p(2×2) buckling stands in for the real face's closely related c(4×2).", "definition": "A binding energy is the energy that takes one electron out of that atom's core shell, with the other electrons relaxed and the nuclei held, as in the main line of an X-ray photoelectron spectrum (XPS). It counts from the clean face's vacuum level, with the substrate's own lines held where they are on the clean face, as spectra are aligned in practice. A measured spectrum counts from the sample's Fermi level, and so lies several eV lower, so it's the distances between the lines here, the substrate's included, that compare with one. A shift is this line less the other, so that a positive one is a higher binding energy. Its initial-state part is the change in the depth of the shell's Kohn–Sham level without a hole, and its final-state part is the rest, which is negative where the hole is better screened. Satellites, multiplets and vibrations are left out.", "method": "Plane-wave PAW DFT in VASP 6.6.1, in r²SCAN, HSE06 and PBEsol, all on that one structure, with a cutoff of 450 eV, real-space projectors, Gaussian smearing of 0.05 eV, a shifted 2×2 mesh, and the Coulomb kernel cut off across the vacuum. The PAW files are Si_GW, H and N_GW. Each energy is the difference of two self-consistent total energies, with and without the hole (ΔSCF). The hole is spherical and has no spin, and the rest of the core is frozen. The runs have no spin. The electron leaves the slab. Our own classical correction turns the thin slab, with a hole in every cell, into a thick solid with one hole. It treats the hole as a charge in a layered dielectric (after Komsa and Pasquarello, Phys. Rev. Lett. 110, 095505, 2013), whose permittivity is the slab's own answer to a field in r²SCAN. With a hole the bands' fillings are held, with few or no empty bands, so VASP's warnings of too few bands and of their order are expected. The energy is minimised until a step gains under 3 meV, or for at most 16 steps (twice, if those still gain over 30), in PBEsol from the ground state's orbitals, and then in each other functional from the last one's. That aims at the state which grows out of the ground state, though where the hole pulls an empty level down, electrons can drift into it. HSE06 took one point of that mesh, plus r²SCAN's change from there to the whole mesh. Charges are Bader's, from critic2, and count the hole's own. They're only a rough guide to a shift, since a hole makes its atom's basin swell, and the border between two atoms of one element moves easily. So a species' gain of Bader electrons overstates what the hole draws from the slab, most of all where its atom is bonded to the surface. A bond here is a distance within about 0.4 Å of the sum of two covalent radii. For H that is 0.3 Å, so a line's fragment may be named without an H that bridges to the surface.", "scale": "The calculation gives only differences, so each functional is made to match one measured line of each element, which no shift depends on: Si 2p3/2 at 107.1 eV in SiH4 gas (our estimate from the 107.3 eV that Ozaki et al., 2016 give for Si 2p, which we take for the doublet's centre); N 1s at 405.52 eV in NH3 gas (as given by Jana and Herbert, 2023).", "known_errors": "Our lab check was on bare and ended faces of Si, Ge, diamond and SiC, small organic molecules on Si and Ge, and bare III–V faces. r²SCAN missed 31 measured shifts between two lines of one element in one sample by 0.12 eV on average, or 25% of their mean size (HSE06 by 0.12 eV and PBEsol by 0.14 eV), and by 0.6 at most, and had the right sign in 24 of the 25 of 0.2 eV or more. It missed 6 distances between lines of unlike elements by 0.17 eV on average, or 0.06% (HSE06 by 0.16 eV and PBEsol by 0.24 eV), and by 0.3 at most. In a change of those from one species or surface to another it missed by 0.23 eV, or 25% of the changes' mean size. That met our own marks. It had no case like this one, with such a species on this sort of substrate, so these values' errors may be larger. On the molecules by which we chose the PAW files, r²SCAN's shifts differed on average from those of all-electron PySCF, whose whole core relaxes, by 0.18 eV for Si (7%; 6 molecules; 0.11 eV in the final-state part alone) and 0.04 eV for N (1%; 8 molecules; 0.02 eV in the final-state part alone). In tests on a few insulators and semiconductors, a line moved by 0.03 eV on average and 0.16 at most with the holes twice as far apart, at the same coverage (21 holes, in PBEsol); by 0.03 eV on average and 0.10 at most with a thicker slab (9 holes, in PBEsol); by 0.01 eV on average and 0.08 at most with a finer k-mesh (15 holes, in PBEsol); by 0.03 eV on average and 0.13 at most with a cutoff of 600 eV and exact projectors (9 holes, in r²SCAN). No shift of a surface species from a free molecule was checked against measurements, and such a one also has the error of the face's vacuum level. The lines are for this coverage, and include the field of the species in the other cells. In three PBEsol tests outside metals, a quarter of the coverage moved a line by 0.14 to 0.37 eV, or 14 to 27% of the species' change to the vacuum level. A line also depends on its structure: bonds 0.02 Å shorter moved one molecule's Hf 4f by 0.22 eV.", "substrate": {"about": "Its own lines are of a hole on one atom near the clean slab's middle, which is only 4 Å under its outermost atoms, moved by their initial-state shifts to the mean of that element's atoms there.", "binding_energy_eV": {"Si 2p3/2": {"r²SCAN": 104.24, "HSE06": 104.29, "PBEsol": 104.34}}, "standard_deviation_of_those_atoms'_levels_in_r²SCAN_eV": {"Si": 0.17}, "electronic_permittivity_in_the_slab's_middle_in_r²SCAN": 12.3, "change_of_the_vacuum_level_from_the_clean_face's_in_r²SCAN_eV": -0.68}, "lines": [{"line": "Si 2p3/2", "atom": "Si1", "which_is": "Si in H8NSi3, bonded to 2 H and N, and to Si of the surface", "atoms_like_it_with_itself": 1, "bond_lengths_ang": {"H": [1.49, 1.49], "N": [1.76], "surface Si": [2.33]}, "height_over_the_clean_face's_outermost_heavy_atom_ang": 1.9, "binding_energy_eV": {"r²SCAN": 105.94, "HSE06": 105.95, "PBEsol": 105.83}, "shifts": [{"from": "the substrate's own line", "eV": {"r²SCAN": 1.69, "HSE06": 1.66, "PBEsol": 1.49}, "initial-state_part_in_r²SCAN_eV": 0.59, "final-state_part_in_r²SCAN_eV": 1.1}, {"from": "free SiH3(NSi2H6)'s Si bonded to 3 H and N", "eV": {"r²SCAN": -1.22, "HSE06": -1.2, "PBEsol": -1.28}, "initial-state_part_in_r²SCAN_eV": 0.98, "final-state_part_in_r²SCAN_eV": -2.2}], "in_r²SCAN": {"bader_charge_without_and_with_the_hole_e": [1.95, 1.19], "species'_gain_of_bader_electrons_with_the_hole": 0.77, "correction_for_the_hole's_images_already_included_eV": 2.78}}, {"line": "N 1s", "atom": "N2", "which_is": "N in H8NSi3, bonded to 3 Si", "atoms_like_it_with_itself": 1, "bond_lengths_ang": {"Si": [1.7, 1.75, 1.76]}, "height_over_the_clean_face's_outermost_heavy_atom_ang": 2.5, "binding_energy_eV": {"r²SCAN": 403.33, "HSE06": 403.32, "PBEsol": 403.35}, "shifts": [{"from": "free SiH3(NSi2H6)'s N bonded to 3 Si", "eV": {"r²SCAN": -0.54, "HSE06": -0.55, "PBEsol": -0.66}, "initial-state_part_in_r²SCAN_eV": 1.25, "final-state_part_in_r²SCAN_eV": -1.79}], "in_r²SCAN": {"bader_charge_without_and_with_the_hole_e": [-2.31, -1.74], "species'_gain_of_bader_electrons_with_the_hole": 0.48, "correction_for_the_hole's_images_already_included_eV": 2.91}}, {"line": "Si 2p3/2", "atom": "Si3", "which_is": "Si in H8NSi3, bonded to 3 H and N", "atoms_like_it_with_itself": 1, "bond_lengths_ang": {"H": [1.48, 1.48, 1.48], "N": [1.75]}, "height_over_the_clean_face's_outermost_heavy_atom_ang": 3.7, "binding_energy_eV": {"r²SCAN": 106.67, "HSE06": 106.66, "PBEsol": 106.52}, "shifts": [{"from": "the substrate's own line", "eV": {"r²SCAN": 2.42, "HSE06": 2.37, "PBEsol": 2.18}, "initial-state_part_in_r²SCAN_eV": 0.52, "final-state_part_in_r²SCAN_eV": 1.9}, {"from": "free SiH3(NSi2H6)'s Si bonded to 3 H and N", "eV": {"r²SCAN": -0.49, "HSE06": -0.49, "PBEsol": -0.59}, "initial-state_part_in_r²SCAN_eV": 0.9, "final-state_part_in_r²SCAN_eV": -1.39}], "in_r²SCAN": {"bader_charge_without_and_with_the_hole_e": [2.73, 2.05], "species'_gain_of_bader_electrons_with_the_hole": 0.36, "correction_for_the_hole's_images_already_included_eV": 3.17}}, {"line": "Si 2p3/2", "atom": "Si4", "which_is": "Si in H8NSi3, bonded to 3 H and N", "atoms_like_it_with_itself": 1, "bond_lengths_ang": {"H": [1.48, 1.48, 1.57], "N": [1.7]}, "height_over_the_clean_face's_outermost_heavy_atom_ang": 1.9, "binding_energy_eV": {"r²SCAN": 106.61, "HSE06": 106.69, "PBEsol": 106.41}, "shifts": [{"from": "the substrate's own line", "eV": {"r²SCAN": 2.37, "HSE06": 2.4, "PBEsol": 2.07}, "initial-state_part_in_r²SCAN_eV": 1.33, "final-state_part_in_r²SCAN_eV": 1.04}, {"from": "free SiH3(NSi2H6)'s Si bonded to 3 H and N", "eV": {"r²SCAN": -0.54, "HSE06": -0.46, "PBEsol": -0.69}, "initial-state_part_in_r²SCAN_eV": 1.71, "final-state_part_in_r²SCAN_eV": -2.25}], "in_r²SCAN": {"bader_charge_without_and_with_the_hole_e": [2.7, 1.93], "species'_gain_of_bader_electrons_with_the_hole": 0.37, "correction_for_the_hole's_images_already_included_eV": 2.75}}, {"line": "Si 2p3/2", "atom": "Si5", "which_is": "surface Si bonded to 3 Si, and to Si of the species", "atoms_like_it_with_itself": 1, "bond_lengths_ang": {"Si": [2.36, 2.37, 2.41], "species Si": [2.33]}, "height_over_the_clean_face's_outermost_heavy_atom_ang": -0.3, "binding_energy_eV": {"r²SCAN": 104.42, "HSE06": 104.49, "PBEsol": 104.5}, "shifts": [{"from": "the substrate's own line", "eV": {"r²SCAN": 0.18, "HSE06": 0.2, "PBEsol": 0.16}, "initial-state_part_in_r²SCAN_eV": 0.06, "final-state_part_in_r²SCAN_eV": 0.12}], "in_r²SCAN": {"bader_charge_without_and_with_the_hole_e": [0.12, -1.51], "correction_for_the_hole's_images_already_included_eV": 2.48}}, {"line": "Si 2p3/2", "atom": "Si6", "which_is": "surface Si bonded to H and 3 Si", "atoms_like_it_with_itself": 1, "bond_lengths_ang": {"H": [1.49], "Si": [2.36, 2.36, 2.41]}, "height_over_the_clean_face's_outermost_heavy_atom_ang": -0.3, "binding_energy_eV": {"r²SCAN": 104.37, "HSE06": 104.41, "PBEsol": 104.42}, "shifts": [{"from": "the substrate's own line", "eV": {"r²SCAN": 0.12, "HSE06": 0.12, "PBEsol": 0.08}, "initial-state_part_in_r²SCAN_eV": -0.1, "final-state_part_in_r²SCAN_eV": 0.22}], "in_r²SCAN": {"bader_charge_without_and_with_the_hole_e": [0.6, -0.69], "correction_for_the_hole's_images_already_included_eV": 2.45}}], "agreement_of_the_functionals": {"shifts_whose_sign_they_agree_on": 8, "shifts_whose_sign_they_disagree_on": 0, "other_shifts_within_0.1_eV_of_zero_in_one_or_more": 1, "their_mean_span": "0.15 eV, or 15% of the shifts' mean size"}, "clean_face's_top_atoms'_binding_energies_in_r²SCAN_eV": ["Si bonded to 3 Si, 0.0 Å deep: 103.74", "Si bonded to 4 Si, 1.5 Å deep: 104.27", "Si bonded to 3 Si, 0.7 Å deep: 104.46"], "structure": {"about": "In Å, with z along the outward normal. The atoms with lines are numbered, and the rest of the species and the slab's nearest atoms follow.", "cell_ang": [[10.872, 0.0, 0.0], [0.0, 10.872, 0.0], [0.0, 0.0, 25.0]], "atoms": ["Si1 0.00 0.00 0.00", "N2 1.36 0.93 0.65", "Si3 2.43 0.17 1.81", "Si4 1.67 2.49 0.08", "Si5 0.51 -0.73 -2.15", "Si6 2.22 -2.43 -2.17", "H 1.73 0.00 3.10", "H 3.59 1.07 1.98", "H 2.86 -1.16 1.31", "H 2.14 3.43 1.13", "H 2.95 2.51 -0.85", "H 0.58 3.02 -0.76", "H -0.22 -1.12 0.95", "H -1.21 0.87 0.00", "H 2.56 -2.78 -0.76", "Si 3.37 1.88 -2.41", "Si 4.00 -1.39 -3.32", "Si 1.19 -4.21 -3.33", "Si -1.31 -1.58 -3.38", "Si 1.39 1.08 -3.39", "Si -0.46 -5.16 -1.90", "Si 4.18 3.88 -3.35", "Si 4.97 0.20 -1.81", "Si -1.41 -6.83 -3.31", "Si -0.01 -2.91 -4.87", "Si 2.71 -0.20 -4.87"]}, "run_times": ["the ground state of a slab in VASP, in PBEsol and then r²SCAN, with its answer to a field (85 atoms): 578 s on 16 vCPUs (AMD EPYC).", "the ground state of a slab in VASP, in PBEsol and then r²SCAN and then HSE06 (85 atoms): 463 s on 16 vCPUs (AMD EPYC).", "a core hole of a slab in VASP, in PBEsol and then r²SCAN, 6 runs (85 atoms): 221 to 478 s each on 16 vCPUs (AMD EPYC, Intel Xeon).", "a core hole of a slab in VASP, in PBEsol and then r²SCAN and then HSE06, 6 runs (85 atoms): 265 to 364 s each on 16 vCPUs (AMD EPYC, Intel Xeon)."]}